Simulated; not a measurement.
{"formula": "Cd4SeS3", "space_group": "Pmn2_1", "property": "phonon spectrum", "method": {"name": "harmonic phonons by finite displacements in r²SCAN+rVV10", "program": "The DFT code for the forces and phonopy 4.13 for the interpolation, with our own scripts for the force constants and sums", "known_error": "In our tests of r²SCAN on insulators without moments, the highest optical frequency at Γ, without any longitudinal shift, was typically 1.3% from the measured one (91 crystals) and the entropy at 298 K 1.2% (62), with nine in ten within about 6 and 4%, but one soft polar mode was 30% too low."}, "notes": ["The force constants are from frozen waves at 8 distinct wavevectors, on a superlattice that is at least 13 Å across.", "The LO–TO splitting is from Born charges and ε∞ found by perturbation theory with r²SCAN.", "The optical frequencies at Γ are without the shift of the longitudinal modes.", "The sums over the modes are given whether or not the crystal survives to each temperature, and leave out anharmonicity and thermal expansion.", "An instability between the calculated wavevectors could be missed, as could a weak one to a uniform strain.", "The Debye temperature is that of a Debye spectrum with the same mean frequency, and can lie far from the usual one, which rests on the sound waves.", "The dispersion's lines are in the reciprocal axes of the conventional cell, and run from Γ up to the wave that doubles the primitive cell. A point with * is interpolated, which is least sure for the lowest branches, and can make a real mode imaginary. At ζ = 0 the longitudinal modes have their shift for that direction.", "Wavevectors q are in the reciprocal axes of the conventional cell.", "The remaining notes are on the crystal's structure and ground state.", "The gap in r²SCAN+rVV10 is typically 20 to 30% too narrow, by our tests."], "structure": {"cell": {"a": 8.371, "b": 7.25, "c": 6.812}, "sites": [["Cd", "2a", 0, 0.163, 0], ["Cd", "2a", 0, 0.8217, 0.4838], ["Cd", "4b", 0.2439, 0.6624, 0.9828], ["Se", "2a", 0, 0.1649, 0.6116], ["S", "2a", 0, 0.8295, 0.1113], ["S", "4b", 0.2491, 0.3342, 0.1104]], "relaxed_in": "r²SCAN+rVV10", "starting_structure": "a calculated one from the Alexandria database"}, "values": {"has_imaginary_modes": false, "highest_frequency_cm-1": 299, "optical_frequencies_at_gamma_cm-1": [35, 37, 38, 47, 52, 55, 56, 57, 57, 65, 65, 65, 68, 70, 114, 116, 124, 130, 132, 135, 140, 176, 179, 180, 181, 182, 184, 246, 249, 251, 251, 256, 259, 260, 266, 272, 274, 277, 284, 284, 284, 285, 289, 291, 295], "highest_longitudinal_frequency_at_gamma_cm-1": 299, "frequencies_at_zone_boundary_cm-1": {"q = (0, 1/2, 0)": [28, 31, 35, 36, 36, 38, 44, 47, 48, 50, 56, 59, 65, 67, 68, 70, 84, 87, 122, 124, 129, 130, 138, 140, 177, 179, 181, 183, 183, 194, 247, 251, 251, 258, 258, 259, 266, 270, 271, 273, 279, 281, 286, 287, 288, 291, 293, 297], "q = (0, 0, 1/2)": [31, 31, 31, 31, 39, 39, 43, 43, 45, 45, 47, 47, 63, 63, 64, 64, 95, 95, 132, 132, 134, 134, 140, 140, 181, 181, 182, 182, 186, 186, 251, 251, 252, 252, 263, 263, 270, 270, 276, 276, 279, 279, 279, 279, 290, 290, 293, 293], "q = (1/2, 0, 0)": [31, 31, 33, 33, 48, 48, 58, 58, 61, 61, 64, 64, 65, 65, 68, 68, 74, 74, 123, 123, 128, 128, 133, 133, 177, 177, 181, 181, 190, 190, 249, 249, 254, 254, 266, 266, 271, 271, 274, 274, 279, 279, 287, 287, 291, 291, 295, 295], "q = (1/2, 0, 1/2)": [37, 37, 40, 40, 44, 44, 46, 46, 50, 50, 52, 52, 66, 66, 68, 68, 105, 105, 108, 108, 135, 135, 139, 139, 181, 181, 182, 182, 189, 189, 255, 255, 260, 260, 261, 261, 271, 271, 274, 274, 277, 277, 282, 282, 290, 290, 294, 294], "q = (0, 1/2, 1/2)": [39, 39, 42, 42, 44, 44, 45, 45, 46, 46, 48, 48, 52, 52, 54, 54, 112, 112, 114, 114, 139, 139, 140, 140, 181, 181, 182, 182, 188, 188, 254, 254, 263, 263, 263, 263, 266, 266, 267, 267, 281, 281, 282, 282, 286, 286, 293, 293], "q = (1/2, 1/2, 0)": [42, 42, 43, 43, 44, 44, 46, 46, 55, 55, 56, 56, 70, 70, 70, 70, 100, 100, 103, 103, 130, 130, 135, 135, 178, 178, 182, 182, 190, 190, 250, 250, 259, 259, 264, 264, 267, 267, 272, 272, 280, 280, 286, 286, 290, 290, 296, 296], "q = (1/2, 1/2, 1/2)": [42, 42, 45, 45, 48, 48, 49, 49, 52, 52, 54, 54, 55, 55, 56, 56, 123, 123, 123, 123, 124, 124, 125, 125, 184, 184, 184, 184, 186, 186, 259, 259, 262, 262, 266, 266, 268, 268, 268, 268, 277, 277, 282, 282, 288, 288, 292, 292]}, "dispersion_cm-1": {"(ζ, 0, 0)": {"ζ = 0": [0, 0, 0, 35, 37, 38, 47, 52, 55, 56, 57, 57, 65, 65, 65, 68, 69, 114, 116, 124, 130, 132, 135, 140, 176, 179, 181, 182, 184, 191, 246, 251, 251, 256, 259, 260, 266, 272, 274, 277, 284, 284, 284, 284, 289, 291, 295, 295], "ζ = 1/4*": [16, 16, 38, 42, 43, 47, 47, 51, 55, 57, 58, 62, 62, 64, 66, 69, 69, 99, 122, 126, 127, 130, 132, 138, 176, 179, 181, 182, 187, 192, 246, 251, 254, 256, 259, 264, 265, 274, 274, 278, 280, 281, 285, 287, 289, 292, 294, 296], "ζ = 1/2": [31, 31, 33, 33, 48, 48, 58, 58, 61, 61, 64, 64, 65, 65, 68, 68, 74, 74, 123, 123, 128, 128, 133, 133, 177, 177, 181, 181, 190, 190, 249, 249, 254, 254, 266, 266, 271, 271, 274, 274, 279, 279, 287, 287, 291, 291, 295, 295]}, "(0, ζ, 0)": {"ζ = 0": [0, 0, 0, 35, 37, 38, 47, 52, 55, 56, 57, 57, 65, 65, 65, 68, 69, 114, 116, 124, 130, 132, 135, 140, 176, 179, 180, 181, 184, 194, 246, 249, 251, 256, 259, 260, 266, 272, 274, 277, 283, 283, 284, 285, 289, 291, 292, 299], "ζ = 1/4*": [18, 18, 35, 41, 43, 46, 48, 49, 50, 53, 54, 56, 57, 58, 66, 69, 69, 112, 119, 121, 129, 132, 138, 139, 176, 179, 180, 182, 184, 194, 246, 250, 253, 258, 259, 261, 261, 271, 273, 277, 279, 282, 286, 287, 287, 291, 293, 298], "ζ = 1/2": [28, 31, 35, 36, 36, 38, 44, 47, 48, 50, 56, 59, 65, 67, 68, 70, 84, 87, 122, 124, 129, 130, 138, 140, 177, 179, 181, 183, 183, 194, 247, 251, 251, 258, 258, 259, 266, 270, 271, 273, 279, 281, 286, 287, 288, 291, 293, 297]}, "(0, 0, ζ)": {"ζ = 0": [0, 0, 0, 35, 37, 38, 47, 52, 55, 56, 57, 57, 65, 65, 65, 68, 69, 114, 116, 124, 130, 132, 135, 140, 179, 180, 181, 182, 184, 190, 249, 251, 251, 256, 259, 260, 266, 272, 274, 277, 282, 284, 284, 285, 289, 289, 295, 296], "ζ = 1/4*": [18, 19, 36, 36, 40, 44, 46, 47, 49, 50, 55, 56, 59, 61, 64, 64, 65, 122, 123, 125, 131, 133, 136, 141, 180, 181, 181, 183, 183, 189, 250, 250, 252, 255, 259, 264, 266, 273, 274, 275, 280, 281, 282, 283, 289, 290, 294, 295], "ζ = 1/2": [31, 31, 31, 31, 39, 39, 43, 43, 45, 45, 47, 47, 63, 63, 64, 64, 95, 95, 132, 132, 134, 134, 140, 140, 181, 181, 182, 182, 186, 186, 251, 251, 252, 252, 263, 263, 270, 270, 276, 276, 279, 279, 279, 279, 290, 290, 293, 293]}}, "density_of_states": {"bin_width_cm-1": 20, "percent_of_modes": [0, 6, 21, 7, 1, 3, 11, 0, 2, 11, 0, 0, 8, 15, 14]}, "mean_frequency_cm-1": 162, "mean_frequency_by_element_cm-1": {"Cd": 99, "Se": 150, "S": 249}, "debye_temperature_of_the_mean_frequency_K": 311, "widest_gap_cm-1": 51, "branch_groups": [{"branches": 24, "range_cm-1": [0, 142], "kinetic_energy_percent": {"Cd": 85}}, {"branches": 6, "range_cm-1": [176, 194], "kinetic_energy_percent": {"Se": 70, "Cd": 29}}, {"branches": 18, "range_cm-1": [245, 299], "kinetic_energy_percent": {"S": 88, "Cd": 11}}], "zero_point_energy_meV_per_atom": 30.1, "vibrational_free_energy_meV_per_atom": {"50 K": 29, "100 K": 23, "200 K": -1, "298 K": -35, "600 K": -184, "1000 K": -439}, "vibrational_entropy_J_per_K_mol_atoms": {"50 K": 7.1, "100 K": 15.8, "200 K": 29.0, "298 K": 38.1, "600 K": 54.9, "1000 K": 67.5}, "isochoric_heat_capacity_J_per_K_mol_atoms": {"50 K": 9.4, "100 K": 16.0, "200 K": 21.7, "298 K": 23.3, "600 K": 24.5, "1000 K": 24.8}, "isochoric_specific_heat_at_298_K_J_per_g_K": 0.299, "mean_on_site_force_constant_N_per_m": {"Cd": 96, "Se": 122, "S": 127}, "rms_displacement_along_one_axis_at_298_K_Å": {"Cd": 0.141, "Se": 0.127, "S": 0.124}, "rms_displacement_along_one_axis_at_0_K_Å": {"Cd": 0.047, "Se": 0.046, "S": 0.054}, "rms_displacement_by_axis_at_298_K_Å": {"Cd": {"a": 0.138, "b": 0.139, "c": 0.145}, "Se": {"a": 0.126, "b": 0.126, "c": 0.13}, "S": {"a": 0.122, "b": 0.123, "c": 0.127}}}, "ground_state": {"method": "r²SCAN+rVV10", "program": "dft", "energy_above_hull_meV_per_atom": 2, "magnetic_order": "none"}, "notes_on_the_results": {"notes": ["The zone's boundary is listed only where a wave doubles the cell. The softest mode there has 72% of its kinetic energy on Cd and 18% on Se, and moves the atoms mostly along a."]}, "run_times": {"this_property": ["r²SCAN+rVV10 single point (16 atoms, 64 k-points): 43 s on 4 vCPUs (AMD EPYC).", "r²SCAN+rVV10 single point, 121 runs: from 14 s (16 atoms, 64 k-points) to 86 s (32 atoms, 32 k-points) on 16 vCPUs, summing to 72 min.", "r²SCAN DFPT permittivity and Born charges with their ground state (16 atoms, 72 k-points, further k-points of its own for the field's response): 4.4 min on 16 vCPUs (Intel Xeon).", "phonopy, phonon spectrum and thermal properties from given force constants (16 atoms): 2 s on 4 vCPUs (AMD EPYC).", "phonopy, phonon density of states from given force constants (16 atoms): 2 s on 4 vCPUs (AMD EPYC).", "phonopy, phonon dispersion from given force constants (16 atoms): 2 s on 4 vCPUs (AMD EPYC).", "Together these used 20 vCPU-hours."]}}